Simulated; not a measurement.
{"formula": "C4H11AuBIN2", "space_group": "P-1", "property": "band gap under pressure", "method": {"name": "r²SCAN+rVV10, from cells of slightly less and more volume with the shape and atoms relaxed, at 0 K", "program": "dft", "known_error": "In our tests of r²SCAN on nine mostly stiff crystals without moments, the gap's dE/d ln V was on average 1.0 eV from the measured one and its dE/dP 7 meV per GPa, though a soft crystal's error per GPa can be many times that."}, "notes": ["Its molecules, chains or layers are only weakly bound to one another, so the modulus, and any slope per GPa, is rough.", "The slopes leave out spin–orbit coupling, which can change them.", "The remaining notes are on the crystal's structure and ground state.", "In our tests on compounds of Rh, Ir, Pd, Pt or Au with oxygen or a halogen, the gap in r²SCAN+rVV10 was typically 30 to 50% narrower than HSE06's, which may itself be too wide.", "With spin–orbit coupling a gap in r²SCAN+rVV10 is usually too narrow, so it needn't be nearer the real one than the gap without."], "structure": {"cell": {"a": 6.022, "b": 9.093, "c": 9.406, "alpha": 113.93, "beta": 91.53, "gamma": 102.83}, "sites": [["N", "2i", 0.0576, 0.3836, 0.1725], ["N", "2i", 0.1373, 0.3821, 0.7014], ["H", "2i", 0.0469, 0.8536, 0.4658], ["H", "2i", 0.0287, 0.1551, 0.7222], ["H", "2i", 0.0952, 0.3794, 0.4776], ["H", "2i", 0.1606, 0.6262, 0.1565], ["H", "2i", 0.2331, 0.6279, 0.3677], ["H", "2i", 0.2439, 0.1602, 0.5959], ["H", "2i", 0.2504, 0.4142, 0.9278], ["H", "2i", 0.2593, 0.5731, 0.6275], ["H", "2i", 0.3605, 0.5893, 0.8862], ["H", "2i", 0.3821, 0.3993, 0.5486], ["H", "2i", 0.469, 0.4085, 0.8025], ["Au", "1a", 0, 0, 0], ["Au", "1d", 0.5, 0, 0], ["B", "2i", 0.0982, 0.5711, 0.2499], ["C", "2i", 0.0399, 0.2418, 0.1092], ["C", "2i", 0.0877, 0.1974, 0.6336], ["C", "2i", 0.2247, 0.438, 0.5804], ["C", "2i", 0.3177, 0.4538, 0.8393], ["I", "2i", 0.4869, 0.9433, 0.7073]], "relaxed_in": "r²SCAN+rVV10", "starting_structure": "a measured one from the Crystallography Open Database"}, "values": {"gap_slope_with_pressure_meV_per_GPa": -235, "gap_slope_with_log_volume_eV": 2.38, "least_direct_gap_slope_with_log_volume_eV": 2.31, "hydrostatic_bulk_modulus_GPa": 10.1}, "ground_state": {"method": "r²SCAN+rVV10", "program": "dft", "energy_above_hull_meV_per_atom": 248, "band_gap_eV": 1.94, "band_gap_with_spin_orbit_eV": 1.76, "magnetic_order": "none"}, "notes_on_the_results": {"notes": ["With 2% less and more volume (steps of 0.02 in ln V), and the shape and atoms relaxed, the pressure changes by +0.22 and −0.19 GPa, which is a bulk modulus of 10.1 GPa. Each 1% of volume changes a by 0.20%, b by 0.45% and c by 0.57%, and the angles too.", "The r²SCAN+rVV10 gap changes by −48 meV when squeezed and by +47 meV when stretched, so dE/d ln V is 2.38 eV and dE/dP is −234.9 meV per GPa.", "The least direct gap changes by −46 meV when squeezed and by +46 meV when stretched, so its dE/d ln V is 2.31 eV and its dE/dP is −227.8 meV per GPa."]}, "run_times": {"this_property": ["r²SCAN+rVV10 relaxation in a fixed cell, 11 runs (40 atoms, 96 k-points): from 31 s (3 steps) to 62 s (7 steps) on 16 vCPUs (AMD EPYC), summing to 7.8 min.", "r²SCAN+rVV10 single point with band energies, 3 runs (40 atoms, bands at 79 k-points): from 15 s to 21 s (both of those: 24 k-points) on 16 vCPUs (AMD EPYC), summing to 52 s.", "Together these used 2.3 vCPU-hours."]}}